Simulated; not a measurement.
{"formula": "CaMn2ZrO6", "space_group": "R3", "property": "Bader charges", "method": {"name": "r²SCAN+U (U = 1.7 eV on Mn), with Bader's analysis of the density", "program": "our DFT code", "known_error": "In our tests on over 100 crystals, our DFT code's and VASP's mean charges of an element differed by 0.01 e in the median, and by about 0.3 e at most, in perchlorates, where our DFT code's match a calculation with all the electrons."}, "notes": ["Sites are numbered by element in the order of the structure's list, and are given only where an element's atoms differ by 0.05 e or more.", "A Bader charge is not an oxidation state: in a salt it's usually smaller, and in an alloy it also counts how the atoms share the space.", "Our own script averages the atoms' charges, and gives any maximum of the density on a bond between two like atoms of a non-metal or metalloid to those atoms.", "The remaining notes are on the crystal's structure and ground state.", "In our tests on oxides, the gap in r²SCAN with a U missed measured ones by 0.5 eV on average, and was about as often too wide as too narrow.", "r²SCAN+U can choose the wrong magnetic order, or give one to a crystal that really has none."], "values": {"mean_charges_e": {"Ca": 1.61, "Mn": 1.78, "Zr": 2.63, "O": -1.3}, "charges_of_unlike_sites_e": {"Mn1": 1.95, "Mn2": 1.61}, "mean_basin_volumes_Å3": {"Ca": 11.6, "Mn": 8.1, "Zr": 10.6, "O": 13.0}}, "structure": {"cell": {"a": 5.314, "c": 14.244}, "sites": [["Ca", "3a", 0, 0, 0], ["Mn", "3a", 0, 0, 0.2171], ["Mn", "3a", 0, 0, 0.7273], ["Zr", "3a", 0, 0, 0.516], ["O", "9b", 0.0452, 0.3625, 0.7988], ["O", "9b", 0.0833, 0.7438, 0.287]], "relaxed_in": "r²SCAN+U (U = 1.7 eV on Mn)", "starting_structure": "a calculated one from the Alexandria database"}, "ground_state": {"method": "r²SCAN+U", "program": "our DFT code", "energy_above_hull_meV_per_atom": 74, "magnetic_order": "ferromagnetic"}, "run_times": {"this_property": ["Our DFT code, r²SCAN+U single point with Bader charges (10 atoms, 7×7×7 k-mesh, spin-polarised): 60 s on 4 vCPUs (AMD EPYC)."]}}